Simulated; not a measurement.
{"formula": "LuAlO3", "space_group": "R-3c", "property": "band gap", "method": {"name": "HSE06, without phonons or spin–orbit coupling, but for the values that name the coupling", "program": "dft"}, "caution": "The crystal's structure or ground state is in some doubt; see the notes after the results.", "values": {"band_gap_eV": 6.97, "gap_type": "direct", "valence_top_at": "Γ", "conduction_bottom_at": "Γ", "least_direct_gap_eV": 6.97, "band_gap_with_spin_orbit_eV": 6.94}, "structure": {"cell": {"a": 5.225, "c": 12.522}, "sites": [["Lu", "6a", 0, 0, 0.25], ["Al", "6b", 0, 0, 0], ["O", "18e", 0.4168, 0, 0.25]], "relaxed_in": "r²SCAN", "starting_structure": "a calculated one from the Open Quantum Materials Database"}, "ground_state": {"method": "r²SCAN", "program": "dft", "energy_above_hull_meV_per_atom": 63, "band_gap_eV": 6.04, "magnetic_order": "none"}, "notes_on_the_results": {"notes": ["The gap with spin–orbit coupling is HSE06's, less the 0.03 eV that the coupling takes from the gap in r²SCAN on this structure.", "The remaining notes are on the crystal's structure and ground state.", "Another structure of this formula, one from the Materials Project in space group Pnma, lies 55 meV per atom below the crystal."], "on_the_method": {"known_error": "In our tests on 19 crystals other than halides to which it gave over 6 eV, HSE06 missed the measured gap, mostly an edge of absorption, by 0.65 eV on average, and was usually too narrow."}}, "run_times": {"this_property": ["HSE06 single point (10 atoms, 4×4×4 k-mesh): 6 s on 16 vCPUs (AMD EPYC).", "r²SCAN+SOC single point with band energies (10 atoms, 108 k-points, with a search for the band edges over many further k-points): 6 s on 16 vCPUs (AMD EPYC).", "Together these used 3.2 vCPU-minutes.", "Of these, the runs added for a study of the band edges with spin–orbit coupling (methods run: r²SCAN+SOC) used 96 vCPU-seconds.", "A calculation may also rest on runs that weren't added for it."]}}